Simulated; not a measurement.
{"step": "Ni(Cp)* + H* → Ni* + CpH*", "abbreviations": {"CpH": "cyclopentadiene, C5H6", "Cp": "cyclopentadienyl, C5H5"}, "face": "Ni₂Al₃(10-11)", "about": "Part of a network of reactions for the thermal atomic layer deposition of Ni2Al3 on itself. The slab was cut from the crystal at rev-vdW-DF2's lattice (a = 4.023, c = 4.895 Å), and is 8.5 Å thick, with its lowest 56% of atoms held and Al outermost. In rev-vdW-DF2 it had the lowest surface energy of 27 endings of 9 low-index faces that aren't polar, each in its smallest cell, at chemical potentials midway between those of the film's equilibria with its two neighbouring solids. In rev-vdW-DF2's tests of this slab with Cl, CO and an adatom, a finer k-mesh than the energies' moved an energy of adsorption by up to 0.01 eV (0.9%), a wider cell (where the site was the same) by 0.01 eV (0.9%), and more held layers by 0.04 eV (2.9%), where the percentages are of those energies' mean size.", "method": "Plane-wave PAW DFT in our DFT code. rev-vdW-DF2 made the structures and vibrations, from starts that learned potentials proposed, and r²SCAN+rVV10, optB88-vdW and RPBE are single points on those structures. optB88-vdW is close kin to rev-vdW-DF2, so their agreement shows little, and RPBE has no dispersion, so it binds large fragments too weakly. A star marks what is adsorbed. Each fragment is alone in its cell on a clean face, where a film that grows is crowded and rough. Energies are electronic, with no zero-point energy unless they say so. The slab is Al60Ni30, with its lowest 50 atoms held, in a cell of 1.21 nm² by 27.5 Å, with a dipole correction. Its k-mesh is 2×2 shifted for structures and 3×3 for energies, which are extrapolated from a Gaussian smearing of 0.2 eV. Each energy had a search for lower electronic states. rev-vdW-DF2's also tested for a magnet, and the other methods have spin only where it found one. Wavenumbers are with the slab held still, so by the reduced mass the stretch of a bond to one of its atoms is too low, by up to about half where that atom is much the lighter. Reactants and products are each at their lowest found, and apart, from runs that aren't among those timed here. Atoms count as bonded within 1.22 times the sum of their covalent radii plus 0.1 Å, and hollows of different stacking aren't told apart.", "search": "The learned potential PET-MAD began 64 scans, and refined the lowest, which it also tried at 24 other places. Another learned potential climbed from 32 copies of the lowest tops. DFT tried 2 of the lowest paths, and a lower one may exist. Moves between sites and conformers are taken to be faster than the step. One calculator jumped between all these structures, which is the likely cause of any warning on its trajectory's energy.", "known_errors": ["Against 15 barriers of small molecules on Ru, Rh, Ir and NiAl, derived from measurements (three are those of functionals that match molecular beams, one of them RPBE), the mean absolute error was 0.41 eV (46% of the mean size) in rev-vdW-DF2, 0.50 (55%) in r²SCAN+rVV10, 0.35 (39%) in optB88-vdW and 0.16 (18%) in RPBE. On average rev-vdW-DF2 put the 7 from the gas 0.56 eV (77%) too low, the 5 splittings on the surface 0.29 eV (31%) too low and the 3 recombinations 0.28 eV (22%) too high. In rev-vdW-DF2, 29 differences between them of over 0.2 eV (0.87 on average) were 58% off, and 86% had the right sign. So rev-vdW-DF2 missed our pass mark (0.2 eV and 25%, with differences under 50% off and 85% right in sign). RPBE met it. Trends between faces are barely tested. No measured case had a halogen, a precursor or a large ligand, or was on Mo or a silicide.", "In all 26 whole reactions that were checked against tabulated enthalpies (of metal halides, carbonyls and RuO₄), all four methods put the way from the gaseous precursor to the film too far uphill, by a mean 1.6 to 1.9 eV a molecule (47% to 57% of the mean size). Their spread doesn't show this error, and how it's shared among the steps is unknown.", "A random 162 steps were searched again on PET-MAD alone, about three times as hard and from another seed. In rev-vdW-DF2 its top was over 0.1 eV lower (about 14% of a typical barrier) in 24, and that much higher in 11. Only 10 of the lower ones were converged saddles that lead to the products, and those were at most 0.5 eV lower.", "As a test of the program alone, VASP made r²SCAN+rVV10 single points on the same structures for 1099 steps of smaller fragments without spin. Its barriers differed from our DFT code's by a mean 0.004 eV (0.6% of their mean size), and by at most 0.03."], "outcome": "The top is a saddle that was converged on DFT's forces, with a negative curvature along its mode. DFT relaxations from its two sides gave the structures before and after it. Those could stop at 0.05 eV/Å, so either may be a shelf and no true minimum. It's the highest point of a path of several stages, not all of which DFT followed.", "top_above_the_reactants_eV": {"rev-vdW-DF2": 2.28, "r²SCAN+rVV10": 2.76, "optB88-vdW": 2.2, "RPBE": 2.53, "range": "0.56 eV, 23% of their mean size (0.56 eV without RPBE)"}, "reaction_energy_eV": {"rev-vdW-DF2": 0.84, "r²SCAN+rVV10": 1.2, "optB88-vdW": 0.78, "RPBE": 0.97, "range": "0.42 eV, 44% of their mean size (0.42 eV without RPBE)", "signs": "agree"}, "rates": {"about": "By transition-state theory, at kT/h over the highest in free energy of the top and the two sides, with no tunnelling, diffusion or count of equivalent paths. Where two fragments meet, a constant is per site, and is to be multiplied by both coverages. The adsorbate's atoms vibrate harmonically on a rigid slab, with imaginary modes and those under 50 cm⁻¹ raised to that, which understates the entropy of what is loosely bound.", "°C": [200, 300, 400], "forward": {"rev-vdW-DF2_zero_point_change_to_the_top_eV": 0.02, "rev-vdW-DF2_prefactor_over_the_top_at_300_°C_per_s": "6.4e+10", "log10_rate_constant_per_s": {"rev-vdW-DF2": [-13.5, -9.4, -6.4], "r²SCAN+rVV10": [-18.7, -13.6, -10.0], "optB88-vdW": [-12.8, -8.7, -5.9], "RPBE": [-16.2, -11.6, -8.3], "range": [5.9, 4.9, 4.1], "range_without_RPBE": [5.9, 4.9, 4.1]}}, "backward": {"rev-vdW-DF2_zero_point_change_to_the_top_eV": -0.07, "rev-vdW-DF2_prefactor_over_the_top_at_300_°C_per_s": "1.0e+12", "log10_rate_constant_per_s": {"rev-vdW-DF2": [-2.5, 0.0, 1.8], "r²SCAN+rVV10": [-3.9, -1.1, 0.9], "optB88-vdW": [-2.3, 0.2, 1.9], "RPBE": [-3.8, -1.0, 0.9], "range": [1.6, 1.3, 1.0], "range_without_RPBE": [1.6, 1.3, 1.0]}}}, "in_rev-vdW-DF2": {"apart": {"Ni(Cp)*": "Ni to 4 Al", "H*": "H to 1 Al", "Ni*": "Ni to 4 Al", "CpH*": "C to 1 Al (×4)"}, "along_the_path": {"before": {"eV_against_the_top_on_the_structures_mesh": -0.88, "parting_Ni1–C10_Å": 2.07, "forming_C10–H12_Å": 1.17, "bonded": "Ni to 4 Al and 1 Ni; C to 1 Al (×4)"}, "top": {"eV_against_the_top_on_the_structures_mesh": 0.0, "parting_Ni1–C10_Å": 2.93, "forming_C10–H12_Å": 1.14, "bonded": "Ni to 2 Al; C to 1 Al (×4)"}, "after": {"eV_against_the_top_on_the_structures_mesh": -1.2, "parting_Ni1–C10_Å": 4.47, "forming_C10–H12_Å": 1.11, "bonded": "Ni to 4 Al; C to 1 Al (×4)"}}, "at_the_top": {"bonds_to_the_slab_Å": {"Ni1–Al(s)": [2.22, 2.23], "C2–Al(s)": [2.04], "C4–Al(s)": [2.05], "C6–Al(s)": [2.06], "C8–Al(s)": [2.04]}, "own_bonds_Å": {"C2–C4": 1.55, "C4–C6": 1.57, "C6–C8": 1.55, "C2–C10": 1.53, "C8–C10": 1.53, "C10–H12": 1.14}, "bader_charge_e": -3.41, "bader_charges_e": {"Ni1": -0.94, "C2": -0.58, "C4": -0.59, "C6": -0.59, "C8": -0.58, "C10": 0.04}, "work_function_eV": {"clean": 3.87, "with_it": 4.03}, "largest_move_of_a_slab_atom_Å": 0.43, "wavenumbers_cm-1": "86i 147 169 173 186 205 326 379 424 510 542 650 666 779 829 846 896 918 930 960 965 995 1009 1049 1129 1143 1188 1224 1230 1367 2465 2861 2895 2917 2951 2955", "structure_Å": "Ni1 0.00 0.00 1.51; C2 0.62 3.52 2.12; H3 1.58 3.64 2.66; C4 -0.14 4.87 1.97; H5 0.11 5.58 2.78; C6 -1.66 4.49 2.02; H7 -2.16 5.01 2.85; C8 -1.70 2.95 2.18; H9 -2.58 2.61 2.74; C10 -0.37 2.59 2.82; H11 -0.37 2.75 3.92; H12 -0.09 1.49 2.70; Al(s) -1.40 -0.44 -0.16; Al(s) 1.59 -0.02 -0.06; Al(s) 0.98 2.93 0.19; Al(s) 0.22 5.63 0.11; Al(s) -2.48 5.00 0.20; Al(s) -1.79 2.24 0.27"}}, "run_times": ["a search for a fragment's poses with the learned potential PET-MAD (101 atoms): 1,367 s on 16 vCPUs (Intel Xeon).", "a search for a step's saddles with the learned potential PET-MAD (102 atoms): 6,523 s on 16 vCPUs (Intel Xeon).", "rev-vdW-DF2 search for a saddle and its ends in our DFT code, with the learned potential PET-MAD choosing the steps (102 atoms): 3,765 s on 16 vCPUs (AMD EPYC).", "rev-vdW-DF2 relaxation of a slab in our DFT code (90 atoms): 31 s on 16 vCPUs (AMD EPYC).", "rev-vdW-DF2 single point on a slab in our DFT code, with a search for lower electronic states, 3 runs (90 to 102 atoms): 22 to 587 s each on 16 vCPUs (AMD EPYC, Intel Xeon).", "r²SCAN+rVV10 single point on a slab in our DFT code, with a search for lower electronic states, 2 runs (90 to 102 atoms): 129 to 209 s each on 16 vCPUs (AMD EPYC, Intel Xeon).", "optB88-vdW single point on a slab in our DFT code, with a search for lower electronic states, 2 runs (90 to 102 atoms): 104 to 123 s each on 16 vCPUs (Intel Xeon).", "RPBE single point on a slab in our DFT code, with a search for lower electronic states, 2 runs (90 to 102 atoms): 37 to 205 s each on 16 vCPUs (AMD EPYC, Intel Xeon).", "searches for saddles and their ends with a learned potential, and not DFT (102 atoms): 31 s on one shared H100.", "rev-vdW-DF2 force constants of an adsorbate by finite differences in our DFT code, 2 runs (102 atoms): 796 to 1,074 s each on 16 vCPUs (Intel Xeon)."]}